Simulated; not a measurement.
{"formula": "Fe2PtCu", "space_group": "I4/mmm", "property": "electric field gradients and quadrupole couplings", "method": {"name": "r²SCAN", "program": "dft", "known_error": "These runs use the DFT code's usual PAW data, as the ground state did."}, "notes": ["The gradients are for atoms at rest. Vzz is the tensor's principal value of largest size. A coupling is the size of eQVzz/h, for the isotope's tabulated quadrupole moment Q (Stone, IAEA, INDC(NDS)-0833, 2021).", "Spin–orbit coupling is left out, which can move the gradients at and beside Pt. In our tests it moved some heavy elements' by next to nothing, and Bi's in Bi₂Se₃ by over half.", "We haven't compared a gradient at Pt with measurement, so the known error doesn't cover it.", "The gradients are those of the magnetic state, whose order, uneven filling of the orbitals or slight distortion can give a site a gradient or an asymmetry that the structure's symmetry forbids. Where it makes a site's atoms differ, the largest is given. An NQR line leaves out the hyperfine field of that order, which would split it.", "The remaining notes are on the crystal's structure and ground state.", "r²SCAN puts the magnetic metals Cr, Fe and Co too low in energy beside many of their compounds, so one that has been made can seem unstable, most of all where that element is among its competing phases.", "r²SCAN can give a metal moments that are too large, or that the real one lacks, and can choose the wrong order."], "caution": "Some of these results are doubtful; see the notes after them.", "structure": {"cell": {"a": 3.668, "c": 7.667}, "sites": [["Fe", "4d", 0, 0.5, 0.25], ["Pt", "2a", 0, 0, 0], ["Cu", "2b", 0, 0, 0.5]], "relaxed_in": "r²SCAN", "starting_structure": "a calculated one from the Alexandria database"}, "values": {"sites": {"Fe": {"Vzz_1e21_V_per_m2": 4.44, "asymmetry": 0.0}, "Pt": {"Vzz_1e21_V_per_m2": -8.52, "asymmetry": 0.0, "Vzz_axis": "along c"}, "Cu": {"Vzz_1e21_V_per_m2": 1.64, "asymmetry": 0.0, "isotope": "63Cu", "quadrupole_coupling_size_MHz": 8.72, "highest_NQR_line_MHz": 4.36}}}, "ground_state": {"method": "r²SCAN", "program": "dft", "energy_above_hull_meV_per_atom": 57, "magnetic_order": "ferromagnetic"}, "notes_on_the_results": {"notes": ["By Löwdin's projections in the DFT code, Pt's d orbitals hold 9.12 electrons, and dxy + dx²−y² − (dxz + dyz)/2 − dz² is +0.04, with z along the axis of Vzz. These counts move charge from anions to cations, so they compare only between sites with like neighbours, and to about 0.03 electron. A positive imbalance makes Vzz more positive, but uneven p orbitals, which aren't counted, often outweigh it.", "The gradient at Pt is what is left of large parts that cancel.", "At Fe and Cu, a coarser mesh of k-points may change the gradient by up to a quarter, or by 0.04 × 10²¹ V/m² where it is small."]}, "run_times": {"this_property": ["r²SCAN single point with electric field gradients (4 atoms, 21,296 k-points, spin-polarised): 33 s on 16 vCPUs (AMD EPYC).", "r²SCAN single point with electric field gradients on a coarser k-mesh as a check (4 atoms, 7,776 k-points, spin-polarised): 2.6 min on 4 vCPUs (Intel Xeon).", "r²SCAN single point (4 atoms, 3,888 k-points, spin-polarised): 96 s on 4 vCPUs (Intel Xeon).", "Together these used 26 vCPU-minutes."]}}